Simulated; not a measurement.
{"formula": "La5Ag2Au5", "space_group": "C2/m", "property": "orbital make-up of the electronic states", "method": {"name": "r²SCAN, with Löwdin's projections of the states", "program": "our DFT code", "known_error": "In our tests on 61 crystals, our DFT code and VASP agreed within 0.05 eV on a centre and 1 point on a share nine times in ten, but another choice of orbitals often changes a share by 10 to 60% of itself, and typically moves a centre by 0.1 eV, or by 0.3 for an early metal's d and 0.7 for a metal's p."}, "notes": ["Our DFT code projects the states on free atoms' orbitals, made orthogonal by Löwdin's method, and our own script averages over energy, so counts and shares are approximate.", "A shell's centre is the mean energy of the middle 80% of its filled states, over all its element's atoms, and its marks are the means around their 10% and 90% points. Its count includes its share of the bonds, so a formally empty shell has one too.", "Energies are from the Fermi level, and states are counted down to −12 eV, or −17 for La 5d. A shell may have gaps between its marks, so its centre is a mean and needn't be a level. Weight in a distant band can pull a mark far out, and the centre too.", "Densities of states are of both spins, and are converged to about 5%, except beside narrow peaks and in dips. Those at the Fermi level are averaged over about 0.1 eV, so beside a steep edge they take in its tail.", "The rest of the states lies in shells that aren't named, such as most elements' outer s, or in no orbital, as between the atoms. Most metals' empty p shells aren't projected on, so their neighbours' counts and shares take in part of that weight.", "The d shell of La is wide enough to take in part of the neighbours' states, so its weight in the filled states and at the Fermi level can be too high.", "The f shell of La is empty in the free atom, so its count is mixed in from other states, and its weight in the filled states and at the Fermi level depends much on the projection.", "These states are calculated without spin–orbit coupling, which would split Au 5d."], "structure": {"cell": {"a": 16.669, "b": 4.329, "c": 11.71, "beta": 131.72}, "sites": [["La", "2a", 0, 0, 0], ["La", "4i", 0.0934, 0, 0.4082], ["La", "4i", 0.1984, 0, 0.8176], ["Ag", "4i", 0.36, 0, 0.7374], ["Au", "2d", 0, 0.5, 0.5], ["Au", "4i", 0.2685, 0, 0.3394], ["Au", "4i", 0.4251, 0, 0.1416]], "relaxed_in": "r²SCAN", "starting_structure": "a calculated one from the Alexandria database"}, "values": {"filled_shells": {"La 5d": {"electrons_per_atom": 2.2, "centre_eV": -2.32, "lower_mark_eV": -5.6, "upper_mark_eV": -0.2}, "La 4f": {"electrons_per_atom": 0.2, "centre_eV": -2.24, "lower_mark_eV": -5.4, "upper_mark_eV": -0.2}, "Ag 4d": {"electrons_per_atom": 9.7, "centre_eV": -5.43, "lower_mark_eV": -6.3, "upper_mark_eV": -4.2}, "Au 5d": {"electrons_per_atom": 9.6, "centre_eV": -4.88, "lower_mark_eV": -5.9, "upper_mark_eV": -4.0}}, "states_at_the_fermi_level_per_eV_per_atom": 0.64, "mean_states_per_eV_per_atom_in_ranges_from_the_fermi_level": {"−1.5 to 0 eV": 0.51, "−0.3 to 0 eV": 0.62, "0 to 0.3 eV": 0.74, "0 to 1.5 eV": 1.13}, "shares_at_the_fermi_level_percent": {"La 5d": 62, "La 4f": 7, "Au 5d": 4, "Ag 4d": 1, "the rest": 26}, "states_at_the_fermi_level_per_eV_per_atom_of_its_element": {"La 5d": 0.95, "La 4f": 0.11, "Ag 4d": 0.029, "Au 5d": 0.055}}, "ground_state": {"method": "r²SCAN", "program": "our DFT code", "energy_above_hull_meV_per_atom": 66, "magnetic_order": "none"}, "notes_on_the_results": {"notes": ["Within 1.5 eV of the Fermi level the density of states, per eV and atom and averaged over about 0.1 eV, is highest (2.12) at the upper end of that range. Within 1.5 eV of the Fermi level it is lowest (0.20) at the lower end of that range."]}, "run_times": {"this_property": ["Our DFT code, r²SCAN single point with density of states (12 atoms, 9×9×9 k-mesh, 16×16×16 k-mesh for the density of states): 7.6 min on 16 vCPUs (Intel Xeon)."]}}